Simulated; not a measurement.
{"step": "Mo(CH2CHCH2)Cp(CO)2* → Mo(CH2CHCH)Cp(CO)2* + H*", "abbreviations": {"Cp": "cyclopentadienyl, C5H5"}, "face": "Mo(110)", "about": "Part of a network of reactions for the thermal atomic layer deposition of Mo on itself. The slab was cut from the crystal at rev-vdW-DF2's lattice (a = 3.149 Å), and is 6.7 Å thick, with its lowest 50% of atoms held. In rev-vdW-DF2's tests of this slab with Cl, CO and an adatom, a finer k-mesh than the energies' moved an energy of adsorption by up to 0.03 eV (1.5%), a wider cell (where the site was the same) by 0.02 eV (0.8%), and more held layers by 0.02 eV (0.9%), where the percentages are of those energies' mean size. ", "method": "Plane-wave PAW DFT in our DFT code. rev-vdW-DF2 made the structures and vibrations, from starts that learned potentials proposed, and r²SCAN+rVV10, optB88-vdW and RPBE are single points on those structures. optB88-vdW is close kin to rev-vdW-DF2, so their agreement shows little, and RPBE has no dispersion, so it binds large fragments too weakly. A star marks what is adsorbed. Each fragment is alone in its cell on a clean face, where a film that grows is crowded and rough. Energies are electronic, with no zero-point energy unless they say so. The slab is Mo100, with its lowest 50 atoms held, in a cell of 1.75 nm² by 25 Å, with a dipole correction. Its k-mesh is 2×2 shifted for structures and 3×3 for energies, which are extrapolated from a Gaussian smearing of 0.2 eV. Each energy had a search for lower electronic states. rev-vdW-DF2's also tested for a magnet, and the other methods have spin only where it found one. Wavenumbers are with the slab held still, so by the reduced mass the stretch of a bond to one of its atoms is too low, by up to about half where that atom is much the lighter. Reactants and products are each at their lowest found, and apart, from runs that aren't among those timed here. For a metal complex that any cycle doses, a whole silane, H2, O2, O3 and N2O, that is only among the forms in which it lands from the gas. Free molecules and solids were relaxed in rev-vdW-DF2 too, in cells and meshes of their own, and each method has one cutoff for them and the slab. Atoms count as bonded within 1.22 times the sum of their covalent radii plus 0.1 Å, and hollows of different stacking aren't told apart.", "search": "The learned potential PET-MAD began 54 scans and 120 guesses with the bonds half made, and refined the lowest, which it also tried at 72 other places. Another learned potential climbed from 32 copies of the lowest tops. DFT tried 2 of the lowest paths, and a lower one may exist. Moves between sites and conformers are taken to be faster than the step. One calculator jumped between all these structures, which is the likely cause of any warning on its trajectory's energy. This is a second and harder search, whose top is given in place of the first one's.", "known_errors": ["Against 15 barriers of small molecules on Ru, Rh, Ir and NiAl, derived from measurements (three are those of functionals that match molecular beams, one of them RPBE), the mean absolute error was 0.41 eV (46% of the mean size) in rev-vdW-DF2, 0.50 (55%) in r²SCAN+rVV10, 0.35 (39%) in optB88-vdW and 0.16 (18%) in RPBE. On average rev-vdW-DF2 put the 7 from the gas 0.56 eV (77%) too low, the 5 splittings on the surface 0.29 eV (31%) too low and the 3 recombinations 0.28 eV (22%) too high. In rev-vdW-DF2, 29 differences between them of over 0.2 eV (0.87 on average) were 58% off, and 86% had the right sign. So rev-vdW-DF2 missed our pass mark (0.2 eV and 25%, with differences under 50% off and 85% right in sign). RPBE met it. Trends between faces are barely tested. No measured case had a halogen, a precursor or a large ligand, or was on Mo or a silicide.", "In all 26 whole reactions that were checked against tabulated enthalpies (of metal halides, carbonyls and RuO₄), all four methods put the way from the gaseous precursor to the film too far uphill, by a mean 1.6 to 1.9 eV a molecule (47% to 57% of the mean size). Their spread doesn't show this error, and how it's shared among the steps is unknown.", "A random 162 steps were searched again on PET-MAD alone, about three times as hard and from another seed. In rev-vdW-DF2 its top was over 0.1 eV lower (about 14% of a typical barrier) in 24, and that much higher in 11. Only 10 of the lower ones were converged saddles that lead to the products, and those were at most 0.5 eV lower.", "As a test of the program alone, VASP made r²SCAN+rVV10 single points on the same structures for 1099 steps of smaller fragments without spin. Its barriers differed from our DFT code's by a mean 0.004 eV (0.6% of their mean size), and by at most 0.03."], "outcome": "The top is a saddle that was converged on DFT's forces, with a negative curvature along its mode. DFT relaxations from its two sides gave the structures before and after it. Those could stop at 0.05 eV/Å, so either may be a shelf and no true minimum.", "top_above_the_reactants_eV": {"rev-vdW-DF2": 0.46, "r²SCAN+rVV10": 0.46, "optB88-vdW": 0.51, "RPBE": 0.54, "range": "0.08 eV, 16% of their mean size (0.05 eV without RPBE)"}, "top_above_the_free_molecule_eV": {"rev-vdW-DF2": -4.71, "r²SCAN+rVV10": -5.28, "optB88-vdW": -4.35, "RPBE": -1.79, "range": "3.49 eV, 87% of their mean size (0.93 eV without RPBE)", "signs": "agree"}, "reaction_energy_eV": {"rev-vdW-DF2": -1.14, "r²SCAN+rVV10": -1.17, "optB88-vdW": -1.14, "RPBE": -1.17, "range": "0.03 eV, 3% of their mean size (0.03 eV without RPBE)", "signs": "agree"}, "rates": {"about": "By transition-state theory, at kT/h over the highest in free energy of the top and the two sides, with no tunnelling, diffusion or count of equivalent paths. Where two fragments meet, a constant is per site, and is to be multiplied by both coverages. The adsorbate's atoms vibrate harmonically on a rigid slab, with imaginary modes and those under 50 cm⁻¹ raised to that, which understates the entropy of what is loosely bound.", "°C": [200, 300, 400], "forward": {"rev-vdW-DF2_zero_point_change_to_the_top_eV": -0.15, "rev-vdW-DF2_prefactor_over_the_top_at_300_°C_per_s": "1.7e+13", "log10_rate_constant_per_s": {"rev-vdW-DF2": [9.8, 10.5, 11.0], "r²SCAN+rVV10": [9.8, 10.5, 10.9], "optB88-vdW": [9.3, 10.1, 10.6], "RPBE": [9.0, 9.8, 10.4], "range": [0.8, 0.7, 0.6], "range_without_RPBE": [0.5, 0.4, 0.4]}}, "backward": {"rev-vdW-DF2_zero_point_change_to_the_top_eV": -0.06, "rev-vdW-DF2_prefactor_over_the_top_at_300_°C_per_s": "1.4e+13", "log10_rate_constant_per_s": {"rev-vdW-DF2": [-3.3, -0.4, 1.7], "r²SCAN+rVV10": [-3.7, -0.7, 1.5], "optB88-vdW": [-3.8, -0.8, 1.4], "RPBE": [-4.5, -1.3, 0.9], "range": [1.2, 0.9, 0.8], "range_without_RPBE": [0.5, 0.4, 0.3]}}, "from_the_gas": {"about": "Of an ideal gas that is trapped at every collision, and then either leaves or takes this step, on 15 sites a nm².", "collisions_per_site_and_s_at_10_Pa": [5000.0, 4600.0, 4200.0], "log10_chance_per_collision": {"rev-vdW-DF2": [0.0, 0.0, 0.0], "r²SCAN+rVV10": [0.0, 0.0, 0.0], "optB88-vdW": [0.0, 0.0, 0.0], "RPBE": [0.0, 0.0, 0.0], "range": [0.0, 0.0, 0.0], "range_without_RPBE": [0.0, 0.0, 0.0]}}}, "in_rev-vdW-DF2": {"apart": {"Mo(CH2CHCH2)Cp(CO)2*": "Mo to 4 Mo; C to 3 Mo (×3); H to 1 Mo; C to 1 Mo; C to 2 Mo; O to 1 Mo; O to 2 Mo", "Mo(CH2CHCH)Cp(CO)2*": "Mo to 3 Mo; C to 3 Mo (×3); H to 1 Mo; C to 1 Mo; C to 2 Mo; O to 2 Mo; O to 1 Mo", "H*": "H to 3 Mo"}, "along_the_path": {"before": {"eV_against_the_top_on_the_structures_mesh": -0.42, "parting_C7–H8_Å": 1.14, "bonded": "Mo to 4 Mo; C to 3 Mo (×3); H to 1 Mo; C to 1 Mo; C to 2 Mo; O to 2 Mo (×2)"}, "top": {"eV_against_the_top_on_the_structures_mesh": 0.0, "parting_C7–H8_Å": 1.59, "bonded": "Mo to 4 Mo; C to 3 Mo (×3); H to 1 Mo (×2); C to 1 Mo; C to 2 Mo; O to 2 Mo (×2)"}, "after": {"eV_against_the_top_on_the_structures_mesh": -0.74, "parting_C7–H8_Å": 2.75, "bonded": "Mo to 4 Mo; C to 3 Mo (×3); H to 1 Mo; C to 1 Mo; C to 2 Mo; H to 3 Mo; O to 2 Mo (×2)"}}, "at_the_top": {"bonds_to_the_slab_Å": {"Mo1–Mo(s)": [2.64, 2.98, 3.21, 3.24], "C2–Mo(s)": [2.31, 2.38, 2.42], "H4–Mo(s)": [2.06], "C5–Mo(s)": [2.27], "C7–Mo(s)": [2.14, 2.39], "H8–Mo(s)": [1.82], "C20–Mo(s)": [2.11, 2.24, 2.37], "O21–Mo(s)": [2.12, 2.45], "C22–Mo(s)": [2.08, 2.25, 2.36], "O23–Mo(s)": [2.12, 2.41]}, "own_bonds_Å": {"C2–H4": 1.16, "Mo1–C5": 2.68, "C2–C5": 1.5, "C5–C7": 1.44, "Mo1–C10": 2.38, "Mo1–C12": 2.39, "C10–C12": 1.43, "Mo1–C14": 2.36, "C12–C14": 1.42, "Mo1–C16": 2.33, "C14–C16": 1.43, "Mo1–C18": 2.35, "C10–C18": 1.42, "C16–C18": 1.43, "Mo1–C20": 2.1, "C20–O21": 1.37, "Mo1–C22": 2.11, "C22–O23": 1.38}, "bader_charge_e": -2.96, "bader_charges_e": {"Mo1": 1.13, "C2": -0.45, "C5": -0.26, "C7": -0.43, "C10": -0.14, "C12": -0.14, "C14": -0.1, "C16": -0.12, "C18": -0.1, "C20": -0.26, "O21": -1.07, "C22": -0.28, "O23": -1.07}, "work_function_eV": {"clean": 4.84, "with_it": 3.99}, "d_band_centre_of_the_bonded_atoms_when_clean_eV": -0.2, "largest_move_of_a_slab_atom_Å": 0.16, "wavenumbers_cm-1": "993i 46 75 84 114 128 159 170 185 200 233 266 286 295 318 331 333 337 346 368 410 420 432 467 519 536 572 580 590 621 649 686 798 816 818 826 830 834 910 924 931 994 997 999 1008 1010 1045 1053 1057 1096 1113 1172 1251 1260 1318 1351 1355 1414 1424 1569 2358 2790 2957 3079 3128 3134 3140 3154 3158", "structure_Å": "Mo1 0.00 0.00 2.32; C2 -2.78 -2.54 1.73; H3 -3.57 -1.93 2.22; H4 -3.06 -3.63 2.01; C5 -1.43 -2.27 2.32; H6 -1.43 -1.92 3.35; C7 -0.37 -3.12 1.86; H8 -1.14 -4.49 1.60; H9 0.52 -3.17 2.52; C10 0.37 -0.72 4.56; H11 0.46 -1.77 4.82; C12 -0.84 0.05 4.55; H13 -1.84 -0.30 4.80; C14 -0.51 1.38 4.17; H15 -1.20 2.21 4.06; C16 0.89 1.43 3.93; H17 1.45 2.30 3.59; C18 1.43 0.13 4.18; H19 2.48 -0.15 4.08; C20 1.91 -0.21 1.47; O21 3.23 -0.19 1.82; C22 -0.84 1.72 1.45; O23 -1.25 2.99 1.80; Mo(s) -2.08 0.85 0.03; Mo(s) -1.17 -1.66 0.15; Mo(s) 0.74 1.03 0.01; Mo(s) 1.52 -1.69 0.01; Mo(s) -2.95 -4.20 0.03; Mo(s) -3.94 -1.60 -0.02; Mo(s) -0.15 -4.29 0.08; Mo(s) 3.40 0.98 0.06; Mo(s) 4.33 -1.60 0.13; Mo(s) -0.18 3.52 0.06; Mo(s) -2.91 3.52 0.15"}}, "notes": ["Whatever has over nine atoms other than H is in a wider cell than the rest. Each energy is taken against its own cell's clean slab."], "doubts": ["Some of these results are doubtful; see the notes after them."], "notes_on_the_results": {"doubts": ["On PET-MAD the molecule broke as it landed in 19 of 112 tries, so it probably also has a faster way to split than this one."]}, "run_times": ["a search for a fragment's poses with the learned potential PET-MAD (123 atoms): 9,455 s on 16 vCPUs (AMD EPYC 9755).", "a search for a step's saddles with the learned potential PET-MAD (123 atoms): 3,011 s on 16 vCPUs (Intel Xeon 6975P-C).", "rev-vdW-DF2 search for a saddle and its ends in our DFT code, with the learned potential PET-MAD choosing the steps, 2 runs (123 atoms): 1,306 to 2,183 s each on 16 vCPUs (Intel Xeon 6975P-C).", "rev-vdW-DF2 relaxation of a slab in our DFT code (100 atoms): 112 s on 16 vCPUs (AMD EPYC).", "rev-vdW-DF2 single point on a slab in our DFT code, with a search for lower electronic states, 3 runs (100 to 123 atoms): 64 to 908 s each on 16 vCPUs (AMD EPYC, Intel Xeon 6975P-C).", "r²SCAN+rVV10 single point on a slab in our DFT code, with a search for lower electronic states, 2 runs (100 to 123 atoms): 253 to 497 s each on 16 vCPUs (AMD EPYC, Intel Xeon 6975P-C).", "optB88-vdW single point on a slab in our DFT code, with a search for lower electronic states, 2 runs (100 to 123 atoms): 78 to 187 s each on 16 vCPUs (AMD EPYC, Intel Xeon 6975P-C).", "RPBE single point on a slab in our DFT code, with a search for lower electronic states, 2 runs (100 to 123 atoms): 63 to 161 s each on 16 vCPUs (AMD EPYC, Intel Xeon 6975P-C).", "searches for saddles and their ends with a learned potential, and not DFT (123 atoms): 23 s on one shared H100.", "rev-vdW-DF2 force constants of an adsorbate by finite differences in our DFT code, 4 runs (123 atoms): 1,913 to 2,428 s each on 16 vCPUs (AMD EPYC 9755, Intel Xeon 6975P-C)."]}